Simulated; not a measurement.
{"formula": "Co2(SeO3)Cl2", "space_group": "P2_1/m", "property": "magnetic ground state among collinear orders", "method": {"name": "r²SCAN+U+rVV10 (U = 2.3 eV on Co)", "program": "dft", "known_error": "On oxides and halides with a U in our tests, it told rightly whether a magnet has a net moment or is an antiferromagnet in 158 of 184, missed measured ordered moments by 0.3 μB on average, and gave an order to 10 of 11 that really have none. Its competing phases and elements may have used any of our builds. Put on one zero, their energies agreed within 0.13 meV per atom in nine of ten, but about one magnetic run in fifty ended in another state."}, "notes": ["The moments are spins alone, and a site's is that within a sphere whose radius is about 0.4 of its atom's shortest bond.", "A label such as Co1 counts that element's sites, in the structure's order.", "In our tests on oxides, the gap in r²SCAN with a U missed measured ones by 0.5 eV on average, and was about as often too wide as too narrow."], "caution": "Some of these results are doubtful; see the notes after them.", "values": {"magnetic_order": "antiferromagnetic", "kind_of_order_is_decided_in_this_method": true, "net_moment_μB_per_formula_unit": 0.0, "site_moments_μB": {"Co1": [2.59, -2.59], "Co2": [2.53, -2.53], "Cl1": [0.06, -0.06], "O2": [0.07, -0.07, 0.0]}, "list_of_orders": [{"order": "the ground state's order (spins opposed in half of the Co1–Co2 pairs at 3.01 Å, half at 4.04 Å, all of the Co1–Co1 pairs at 4.98 Å, all of the Co2–Co2 pairs at 4.98 Å and none at 5.47 Å)", "energy_meV_per_magnetic_atom": -15.3}, {"order": "spins opposed in half of the Co1–Co2 pairs at 3.01 Å, half at 4.04 Å, all of the Co1–Co1 pairs at 4.98 Å, all of the Co2–Co2 pairs at 4.98 Å and all at 5.47 Å", "energy_meV_per_magnetic_atom": -15.2}, {"order": "spins opposed in all of the Co1–Co2 pairs at 3.01 Å, none at 4.04 Å, all of the Co1–Co1 pairs at 4.98 Å, all of the Co2–Co2 pairs at 4.98 Å and all at 5.47 Å", "energy_meV_per_magnetic_atom": -14.7}, {"order": "parallel spins", "energy_meV_per_magnetic_atom": 0}]}, "structure": {"cell": {"a": 4.98, "b": 6.501, "c": 8.134, "beta": 105.59}, "sites": [["Co", "2a", 0, 0, 0], ["Co", "2e", 0.251, 0.25, 0.768], ["Se", "2e", 0.5877, 0.25, 0.2307], ["Cl", "2e", 0.1684, 0.25, 0.4822], ["Cl", "2e", 0.759, 0.25, 0.7849], ["O", "2e", 0.2645, 0.25, 0.0715], ["O", "4f", 0.2599, 0.5476, 0.8436]], "relaxed_in": "r²SCAN+U+rVV10 (U = 2.3 eV on Co)", "starting_structure": "a calculated one from the Open Quantum Materials Database"}, "ground_state": {"method": "r²SCAN+U+rVV10", "program": "dft", "energy_above_hull_meV_per_atom": 31}, "notes_on_the_results": {"notes": ["By their coarse meshes of k-points, the list's energies can be several meV off.", "Spins are opposed in half of the Co1–Co2 pairs at 3.01 Å and in all of the Co1–Co1 pairs at 3.25 Å. The pairs that Cl bridges at over 140° are Co–Cl–Co at 4.98 Å (174°), all opposed.", "This is the lowest state found from 24 collinear starts. The list's distances and energies, per Co, are from rougher runs with fewer k-points, on one structure close to the final one. With the two compared states relaxed and with the full k-points, this state lies 9.8 meV per Co below parallel spins. The list leaves out further states, from −11.2 up.", "The electrons with a U may settle in several states, and this is the lowest that a search found in this cell."]}}